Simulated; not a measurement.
{"formula": "Cu2CdGeS4", "space_group": "Pmn2_1", "property": "lattice thermal conductivity", "of": {"temperature_K": 600}, "method": {"name": "the phonons' Boltzmann equation with three-phonon, four-phonon and isotope scattering, and wave-like tunnelling between branches, on forces from r²SCAN", "program": "The DFT code, phono3py 4.13 and FourPhonon 1.3, with our own scripts for the force constants", "known_error": "In our tests near 300 K, some in PBEsol, crystals that were too anharmonic for this method or had imaginary modes came out at 0.3 to 4 times the measured value."}, "notes": ["Wavevectors q are in the reciprocal axes of the conventional cell.", "The remaining notes are on the crystal's structure and ground state.", "r²SCAN puts Cu's and Ag's filled d levels too high, so such a compound's gap is typically 0.6 to 1.1 eV too narrow, and can close."], "caution": "Some of these results are doubtful; see the notes after them.", "structure": {"cell": {"a": 7.698, "b": 6.536, "c": 6.293}, "sites": [["Cu", "4b", 0.2494, 0.172, 0], ["Cd", "2a", 0, 0.3423, 0.498], ["Ge", "2a", 0, 0.6776, 0.9958], ["S", "2a", 0, 0.3451, 0.9027], ["S", "2a", 0, 0.7047, 0.3523], ["S", "4b", 0.2304, 0.8449, 0.863]], "relaxed_in": "r²SCAN", "starting_structure": "a measured one from the Crystallography Open Database"}, "values": {"conductivity_W_per_m_K": null}, "ground_state": {"method": "r²SCAN", "program": "dft", "energy_above_hull_meV_per_atom": 0, "magnetic_order": "none"}, "notes_on_the_results": {"notes": ["The conductivity isn't settled, since in displacements as large as thermal motion's at 600 K the cubic forces are 31.2% of the harmonic ones, and we trust force constants of the lattice at rest only up to 30%. Its phonons' widths are on average 6.4% of their frequencies. The fitted force constants give no imaginary phonon.", "The solution itself came to 2.02 W/(m K), as a mean over directions. That and the figures below may be far off, and count as no values. In our tests, crystals that were too anharmonic mostly came out at 0.4 to 0.9 times their measured conductivities, but CuI at 4 times. The force constants were fitted to the forces in 86 randomly displaced supercells, with Born charges found by perturbation theory with r²SCAN.", "By direction, the solution came to 2.23 W/(m K) along a, 1.71 along b and 2.11 along c.", "The heat capacity is 2.04 MJ/(m³ K). In displacements as large as classical thermal motion's, the cubic forces are 31% of the harmonic ones. The strongest bonds set that figure, which says little of a loosely held atom. Over all the modes, most of which carry little heat, the phonons' widths are on average 6.4% of their frequencies. Four-phonon collisions make 26% of the scattering of those that carry the heat.", "Half of the heat is carried by phonons below 34 cm⁻¹, and nine tenths below 55, in a spectrum that reaches 395 and whose widest gap runs from 170 to 234. Half is carried by free paths of over 68 nm, in modes that hold 0.29% of the heat capacity. Half is carried by phonons that are faster than 2.2 km/s, and half by those that live longer than 19 ps. These medians follow whichever modes still carry the heat, so more scattering can raise them.", "By frequency, 18% of the heat is carried below 20 cm⁻¹, and from there, in steps of 10 cm⁻¹, the shares are 20, 24, 23, 8, 2 and 1%, with 5% above 80. By branch, counted from the lowest at each wavevector, the first 6 carry 32, 31, 27, 1, 1 and 0%, and the other 42 together 7%.", "These are the 8 modes with the largest shares of the heat on this mesh of 441 wavevectors, each with its number of equivalent wavevectors, its frequency, speed and lifetime, and their joint share: branch 3 at q = (1/7, 0, 0), ×2, 31 cm⁻¹, 4.8 km/s, 38 ps, 5.0%; branch 3 at q = (1/7, 0, 1/9), ×4, 41 cm⁻¹, 4.6 km/s, 22 ps, 4.5%; branch 2 at q = (1/7, 0, 0), ×2, 15 cm⁻¹, 2.4 km/s, 120 ps, 3.7%; branch 3 at q = (0, 0, 1/9), ×2, 33 cm⁻¹, 5.4 km/s, 24 ps, 3.5%; branch 3 at q = (0, 1/7, 1/9), ×4, 44 cm⁻¹, 4.3 km/s, 17 ps, 3.5%; branch 1 at q = (0, 0, 1/9), ×2, 13 cm⁻¹, 2.2 km/s, 130 ps, 3.2%; branch 1 at q = (0, 1/7, 0), ×2, 17 cm⁻¹, 2.2 km/s, 88 ps, 3.1%; branch 3 at q = (0, 1/7, 0), ×2, 35 cm⁻¹, 4.5 km/s, 21 ps, 3.0%. The modes nearest Γ also stand for the longer waves that the mesh misses, so their shares, and those of the lowest frequencies, depend on the mesh. The four-phonon rates are sampled at random, so the lifetime and share of a mode that is scattered mostly that way can be far off.", "It would be 34% higher without four-phonon scattering, the same with one isotope of each element, and the same by relaxation times, which treat every collision as resisting the flow. Tunnelling between modes gives 9% of it, or 0.18 W/(m K), which is left out of the shares of the heat above. Tunnelling isn't calculated again for any figure in grains, with one isotope or without four-phonon scattering. Our own correction for the longest sound waves, which phono3py's mesh samples poorly, gives 19% of the conductivity. In grains of 100 nm, whose walls scatter every phonon, it is 1.25 W/(m K), or 62% as much.", "At 600 K its phonons are strongly damped. Heat then also shifts their frequencies, which is left out, and can change the value by a third or more.", "A separate calculation of its harmonic spectrum, by frozen waves, found no imaginary mode at its own wavevectors."]}, "run_times": {"this_property": ["Drawing of randomly displaced supercells: 2 s on 4 vCPUs (Intel Xeon).", "r²SCAN single point, 90 runs: from 9 s (64 atoms, 4 k-points) to 45 s (80 atoms, 2×2×2 k-mesh) on 16 vCPUs, summing to 29 min.", "r²SCAN DFPT permittivity and Born charges with their ground state (16 atoms, 72 k-points, 504-point k-mesh for the density and further k-points of its own for the field's response): 3.6 min on 16 vCPUs (AMD EPYC).", "phono3py and FourPhonon, phonon Boltzmann transport with three-phonon scattering and randomly sampled four-phonon processes, after a fit of force constants to given forces (16 atoms, 441 three-phonon q-points): 2.8 min on 16 vCPUs (Intel Xeon).", "Together these used 9.4 vCPU-hours."]}}